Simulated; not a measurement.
{"formula": "BaZrAs2", "space_group": "R3m", "property": "orbital make-up of the electronic states", "method": {"name": "r²SCAN+rVV10, with Löwdin's projections of the states", "program": "our DFT code", "known_error": "In our tests on 61 crystals, our DFT code and VASP agreed within 0.05 eV on a centre and 1 point on a share nine times in ten, but another choice of orbitals often changes a share by 10 to 60% of itself, and typically moves a centre by 0.1 eV, or by 0.3 for an early metal's d and 0.7 for a metal's p."}, "notes": ["Our DFT code projects the states on free atoms' orbitals, made orthogonal by Löwdin's method, and our own script averages over energy, so counts and shares are approximate.", "A shell's centre is the mean energy of the middle 80% of its filled states, over all its element's atoms, and its marks are the means around their 10% and 90% points. Its count includes its share of the bonds, so a formally empty shell has one too.", "Energies are from the Fermi level, and states are counted down to −17 eV. A shell may have gaps between its marks, so its centre is a mean and needn't be a level. Weight in a distant band can pull a mark far out, and the centre too.", "Densities of states are of both spins, and are converged to about 5%, except beside narrow peaks and in dips. Those at the Fermi level are averaged over about 0.1 eV, so beside a steep edge they take in its tail.", "The rest of the states lies in shells that aren't named, such as most elements' outer s, or in no orbital, as between the atoms. Most metals' empty p shells aren't projected on, so their neighbours' counts and shares take in part of that weight.", "The empty d shell of Ba is projected on for the shares, and not for the counts.", "The d shell of Ba is wide enough to take in part of the neighbours' states, so its weight at the Fermi level can be too high.", "These states are calculated without spin–orbit coupling, which would split Ba 5p."], "structure": {"cell": {"a": 4.046, "c": 22.658}, "sites": [["Ba", "3a", 0, 0, 0], ["Zr", "3a", 0, 0, 0.1708], ["As", "3a", 0, 0, 0.5699], ["As", "3a", 0, 0, 0.7701]], "relaxed_in": "r²SCAN+rVV10", "starting_structure": "a calculated one from the Alexandria database"}, "values": {"filled_shells": {"Ba 5p": {"electrons_per_atom": 6.0, "centre_eV": -13.57, "lower_mark_eV": -14.1, "upper_mark_eV": -12.5}, "Zr 4d": {"electrons_per_atom": 2.7, "centre_eV": null, "lower_mark_eV": null, "upper_mark_eV": -1.2}, "As 4s": {"electrons_per_atom": 1.7, "centre_eV": -10.19, "lower_mark_eV": -11.3, "upper_mark_eV": -9.0}, "As 4p": {"electrons_per_atom": 4.2, "centre_eV": -2.22, "lower_mark_eV": -3.6, "upper_mark_eV": -0.9}}, "states_at_the_fermi_level_per_eV_per_atom": 0.17, "mean_states_per_eV_per_atom_in_ranges_from_the_fermi_level": {"−1.5 to 0 eV": 0.54, "−0.3 to 0 eV": 0.16, "0 to 0.3 eV": 0.16, "0 to 1.5 eV": 0.4}, "shares_at_the_fermi_level_percent": {"As 4p": 44, "Zr 4d": 29, "Ba 5d": 23, "the rest": 3}, "states_at_the_fermi_level_per_eV_per_atom_of_its_element": {"Ba 5d": 0.15, "Zr 4d": 0.2, "As 4s": 0.001, "As 4p": 0.15}}, "ground_state": {"method": "r²SCAN+rVV10", "program": "our DFT code", "energy_above_hull_meV_per_atom": 57, "magnetic_order": "none"}, "notes_on_the_results": {"notes": ["Part of Zr 4d lies far down, among the s bands, which pull its lower mark down to −7.6 eV, and can pull its centre too, which comes out at −2.62 eV, so neither is given as a value.", "Within 1.5 eV of the Fermi level the density of states, per eV and atom and averaged over about 0.1 eV, is highest (1.06) at −1.40 eV. It stays above half of that from −1.68 to −0.83 eV, which reaches beyond those 1.5 eV. Within 1.5 eV of the Fermi level it is lowest (0.15) at +0.15 eV.", "The remaining notes are on the crystal's structure and ground state.", "The crystal lies 57 meV per atom above another structure of this formula, one from Alexandria in space group R-3m."]}, "run_times": {"this_property": ["Our DFT code, r²SCAN+rVV10 single point with density of states, 2 runs (4 atoms, 10×10×10 k-mesh, 19×19×19 k-mesh for the density of states): 18 to 26 s each on 16 vCPUs (AMD EPYC).", "Of these, the runs added for the analysis of the shells (methods run: r²SCAN+rVV10) used 6.9 vCPU-minutes.", "Of these, the runs added for the analysis of the Fermi level (methods run: r²SCAN+rVV10) used 4.8 vCPU-minutes.", "A calculation may also rest on runs that weren't added for it."]}}